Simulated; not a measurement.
{"material": "amorphous Y₆₆Zr₁₈Si₉Hf₇ oxide", "nominal_atomic_percent": {"Hf": 2.62, "O": 62.55, "Si": 3.37, "Y": 24.72, "Zr": 6.74}, "how_its_cells_were_made": "The learned potential PET-MAD-S 1.6 cooled 6 melts of about 100 atoms (starting temperature 3500 to 4000 K) at 77 to 270 K/ps, with its pressure corrected to DFT's, to 45% of their starting temperature, and then to 300 K in a few ps. VASP, in r²SCAN+rVV10 without spin, then relaxed each glass's atoms and volume at 0 K. Springs kept the hot anions from pairing. So fast a quench leaves more disorder than a real glass has, and the composition may really crystallise or unmix.", "cell": "Number 5 of 6. One cell's values scatter about the glass's.", "atoms_in_the_cell": {"Hf": 2, "O": 65, "Si": 4, "Y": 26, "Zr": 7}, "structure": {"method": "A learned potential's quench, last relaxed in r²SCAN+rVV10 by our DFT code.", "cubic_cell_side_angstrom": 11.335, "positions_angstrom": {"Hf": [[5.3, 8.5, 5.24], [3.97, 4.75, 10.7]], "O": [[2.68, 3.74, 0.83], [8.1, 1.63, 2.94], [5.55, 4.94, 9.37], [3.33, 2.99, 9.46], [10.55, 7.49, 5.42], [9.26, 4.67, 3.81], [7.79, 3.7, 8.13], [9.04, 1.37, 7.99], [10.18, 7.27, 1.84], [6.21, 8.45, 3.43], [7.52, 10.79, 1.58], [6.92, 3.71, 5.19], [2.52, 5.9, 10.01], [5.67, 2.31, 8.28], [3.78, 6.34, 2.99], [10.96, 0.79, 1.88], [6.84, 4.87, 2.36], [7.21, 9.12, 5.82], [7.44, 6.94, 8.34], [2.66, 0.82, 1.99], [9.39, 3.19, 5.78], [8.39, 0.08, 5.71], [1.43, 9.36, 10.42], [5.18, 1.15, 1.87], [11.28, 5.53, 0.31], [7.52, 1.43, 10.79], [4.33, 0.32, 10.55], [1.86, 7.57, 7.95], [7.5, 7.21, 0.75], [8.31, 5.73, 6.03], [1.54, 7.54, 1.33], [0.65, 2.08, 7.2], [5.94, 1.1, 4.66], [4.56, 8.42, 9.43], [6.82, 9.72, 10.25], [2.51, 0.77, 4.86], [0.61, 5.65, 2.9], [2.57, 10.73, 8.17], [10.22, 1.54, 10.77], [10.85, 0.48, 4.6], [3.96, 2.98, 3.85], [5.21, 6.75, 6.16], [8.17, 4.45, 10.83], [0.22, 3.81, 9.52], [10.67, 7.89, 8.99], [1.91, 5.01, 5.3], [9.58, 10.44, 0.01], [0.49, 9.89, 6.49], [9.1, 9.6, 3.32], [9.11, 9.77, 7.59], [1.33, 9.9, 3.51], [3.34, 1.73, 7.3], [9.75, 3.17, 1.52], [4.04, 4.21, 7.09], [1.71, 1.42, 10.77], [4.67, 9.8, 6.61], [3.12, 8.09, 5.14], [4.26, 10.14, 3.97], [5.23, 3.18, 0.08], [10.73, 5.44, 7.39], [4.76, 6.37, 0.16], [0.11, 11.25, 8.92], [0.94, 2.76, 3.75], [4.26, 8.89, 1.18], [6.85, 11.09, 7.76]], "Si": [[4.19, 2.91, 8.06], [8.4, 4.39, 5.17], [0.27, 6.55, 1.57], [7.82, 10.27, 6.74]], "Y": [[0.25, 3.17, 0.18], [10.03, 2.47, 3.62], [2.95, 8.44, 2.89], [2.32, 2.85, 5.66], [0.31, 11.09, 11.23], [5.62, 10.52, 0.61], [6.43, 5.33, 7.31], [6.39, 7.41, 10.12], [6.24, 2.96, 3.12], [7.24, 1.88, 6.7], [0.47, 5.98, 9.33], [8.79, 5.26, 1.4], [7.37, 10.77, 3.75], [3.09, 6.39, 6.56], [10.55, 0.38, 6.77], [11.1, 5.55, 5.07], [4.86, 10.39, 8.68], [9.31, 7.34, 7.31], [2.66, 10.14, 5.91], [10.02, 3.4, 8.09], [5.75, 6.75, 2.12], [3.05, 7.92, 10.87], [8.76, 8.91, 1.32], [2.59, 4.57, 2.97], [8.52, 11.13, 9.52], [10.8, 9.36, 4.48]], "Zr": [[0.8, 9.19, 8.5], [1.81, 1.22, 8.7], [1.09, 0.63, 3.28], [6.87, 3.31, 10.03], [4.22, 0.79, 3.67], [8.91, 1.17, 0.96], [3.66, 1.79, 0.39]]}}, "density": {"method": "The volume that VASP's r²SCAN+rVV10 gave after the learned potential's quench.", "known_error": "It was 4% from the measured density (root mean square) in 45 oxide glasses and dense films.", "g_per_cm3": 5.09}, "thermal_conductivity": {"method": "Calculated by the harmonic theory of Allen and Feldman, in r²SCAN+rVV10 without spin, by our plane-wave PAW DFT code. That relaxed the cell's atoms again at its volume, to 0.003 eV/Å, and found its force constants by perturbation theory, at 500 eV and Γ. They were interpolated to 4×4×4 wavevectors, with the long-ranged forces of the Born charges. A mode's diffusivity sums its couplings to the others by the heat flux, and we gave that sum's delta function a Gaussian's standard deviation of 1 meV, which is four spacings of the lower half of the modes. The modes have Bose–Einstein statistics, and the structure is frozen at every temperature. Anharmonicity, the long free paths of sound waves, any electrons' heat and a film's interfaces are left out.", "known_error": "It usually reads low, and it failed its check on films. For about 55 bulk oxide glasses at room temperature, it gave a median 0.8 of the measured value, and 0.65 to 1.1 for eight in ten. About a quarter of those were measured as diffusivities, which we multiplied by our own heat capacities. For 19 oxide and nitride films the median was 0.8 too, but that range was 0.5 to 1.6, and it predicted the changes between one laboratory's films no better than assuming none. In–Zn and In–Ga–Zn oxides read 0.45 to 0.75, and no oxide of Hf or Zr could be checked. Other temperatures are nearly unchecked, and the cold values can be much lower still, as Si₃N₄'s was at 100 K.", "at_300_k_w_per_m_k": 0.841, "along_x_y_and_z_at_300_k_w_per_m_k": [0.844, 0.823, 0.855], "by_temperature_w_per_m_k": {"100 K": 0.457, "150 K": 0.618, "200 K": 0.723, "250 K": 0.793, "300 K": 0.841, "400 K": 0.897, "500 K": 0.927, "600 K": 0.945}}, "dielectric_response": {"method": "Perturbation theory in r²SCAN+rVV10 by our DFT code, on a shifted 2×2×2 mesh, with the ions' part from the harmonic modes at Γ. One soft mode can dominate that part in a cell.", "known_error": "These weren't themselves checked against measurements. In 356 oxide cells both constants were a median 2% above those of a method in VASP, whose static constant erred by about 25% against measured oxides. That one was 1.6 to 1.8 times too high for five of nine films with much La or Zr, and only 0.4 to 0.6 of the four highest measured constants, those of Nb₂O₅, SrTa₂O₆, LaLuO₃ and a bismuth borate.", "electronic_dielectric_constant": 3.81, "static_dielectric_constant": 16.2, "mean_born_charges_e": {"Hf": 4.69, "O": -2.35, "Si": 3.13, "Y": 3.75, "Zr": 4.76}}, "notes_on_the_results": {"remarks": ["3 of the 6 melts showed Bragg peaks at first, and ended amorphous only when cooled again, faster."]}, "run_times": ["r²SCAN+rVV10 relaxation, perturbation theory with a field and Allen–Feldman sums in our DFT code (104 atoms): 788 s on 16 vCPUs (AMD EPYC)."]}